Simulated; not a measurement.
{"formula": "ZrO2", "space_group": "P4_2/nmc", "property": "point defect", "of": {"defect": "Sc on Zr's site"}, "method": {"name": "HSE06 supercell at one k-point, with the atoms relaxed from where r²SCAN left them after a search in PBEsol, and corrected for its size, with r²SCAN's changes of energy in a larger supercell of 144 atoms", "program": "VASP 6.6.1, with our DFT code for the band gap and the permittivities, and pydefect 0.10.1 for the correction", "known_error": "Only two deep acceptors' levels were checked, which were 0.06 and 0.13 eV deeper than measured; those tests had no larger supercell and no relaxation in the hybrid."}, "notes": ["Charges from +1 to −1 were calculated, in a supercell of 60 atoms whose images lie 9.6 Å apart. There, at one mean-value k-point, away from Γ, VASP relaxed eleven defect structures with PBEsol, and then, with r²SCAN, the best at each charge that the defect held. A relaxation stops, often at its first step in the second functional, once it is predicted to gain under 4 meV more in the first or 8 meV in the second, and that gain is counted. One that runs out of steps may have up to 50 meV left. The size correction (after Kumagai and Oba) uses a static permittivity of 18 to 75 by axis.", "Where Sc has a partly filled d or f shell, its levels are less sure, since its starting structures and spins are r²SCAN's, and a hybrid too can misplace such a shell.", "This Sc has no valence electron left to give once the defect's charge is −1, so at +1 the further holes are on the host's atoms, some of which may have formed a new bond. Only the nearest neighbours are listed, so longer bonds may be left out.", "The remaining notes are on the crystal's structure and ground state.", "The gap in r²SCAN is typically 20 to 30% too narrow, by our tests."], "caution": "Some of these results are doubtful; see the notes after them.", "structure": {"origin_choice": 2, "cell": {"a": 3.601, "c": 5.228}, "sites": [["Zr", "2a", 0.75, 0.25, 0.75], ["O", "4d", 0.25, 0.25, 0.0532]], "relaxed_in": "r²SCAN", "starting_structure": "a calculated one from the Materials Project"}, "values": {"host_band_gap_eV": 5.72, "stable_charges": [1, -1], "transition_levels": [{"charges": "+1/-1", "above_valence_band_eV": 1.5, "below_conduction_band_eV": 4.22}]}, "ground_state": {"method": "r²SCAN", "program": "our DFT code", "energy_above_hull_meV_per_atom": 27, "magnetic_order": "none"}, "notes_on_the_results": {"notes": ["VASP then relaxed the perfect cell and four of the defect's structures in HSE06, on the same lattice. The perfect cell's atoms hardly moved. The valence-band top is the perfect cell's highest level, moved by r²SCAN's step from its k-point to the true top. The gap of 5.72 eV is HSE06's by our DFT code on r²SCAN's structure, plus the 0.01 eV by which relaxing widened it at the cell's k-point.", "With r²SCAN, VASP also relaxed the states that are stable or nearly so in a larger supercell, of 144 atoms whose images lie 12.7 Å apart, and corrected them likewise. That changed their energies by −0.08 eV at +1, −0.13 eV at 0 and +0.03 eV at −1. HSE06 wasn't run in that cell, and its energies at those charges are given the same changes.", "As the Fermi level rises through the gap, the defect's charge goes from +1 to −1. (+1/−1) lies 1.50 eV above the valence-band top and 4.22 eV below the conduction-band bottom. It takes more than one electron at once (negative U), and there the charge 0 lies 0.69 eV higher.", "Counting from the valence-band top, the study from r²SCAN's energies, in HSE06's gap of 5.71 eV on r²SCAN's structure, has (+1/−1) at 1.38 eV.", "At a charge of −1, it has 8 O at 2.08 to 2.46 Å, where Zr had 8 O at 2.07 to 2.40 Å. At a charge of +1, it has 7 O at 2.02 to 2.36 Å, where Zr had 8 O at 2.07 to 2.40 Å, and lies 0.3 Å off the site, and one O atom has moved 1.2 Å off its site.", "The defect's own relaxation in HSE06 gained 0.04 eV at +1, 0.04 eV at 0 and 0.00 eV at −1.", "HSE06 often makes so wide a gap too narrow, by a few tenths of an eV or, in the widest, by over 2 eV, so levels may lie further from one edge or both than is given, and one just inside the true gap may be missed.", "The remaining notes are on the crystal's structure and ground state.", "The crystal lies 27 meV per atom above another structure of this formula, a measured one (COD 2300296) in space group P2_1/c."]}, "run_times": {"this_property": ["Our DFT code, r²SCAN single point (6 atoms, 150 k-points): 6 s on 4 vCPUs (Intel Xeon).", "Our DFT code, HSE06 single point with band energies (6 atoms, 72 k-points, bands at 4 k-points): 11 s on 16 vCPUs (AMD EPYC).", "Our DFT code, r²SCAN single point with band energies (6 atoms, 256 k-points, bands at 4 k-points): 9 s on 4 vCPUs (Intel Xeon).", "Our DFT code, r²SCAN DFPT Γ-point phonons, permittivity and Born charges with their ground state (6 atoms, 150 k-points, further k-points of its own for the field's response): 19 s on 4 vCPUs (AMD EPYC).", "pydefect, finite-size charge corrections, 22 runs: 2 to 4 s each on 4 vCPUs, summing to 54 s.", "Its runs, timed or not, include those on the perfect crystal, and the semilocal search for the defect's structures."]}}